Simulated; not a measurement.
{"material": "amorphous SiO₂/largely crystalline HfO₂ with an oxide layer of 50% Lu and 50% Nb", "family": "dipole layers between amorphous silica and largely crystalline hafnia", "design": {"dopant": "Nb", "codopant": "Lu", "share": 50}, "added_cations_1e14_per_cm2": {"Lu": 3.63, "Nb": 3.63}, "method": "Learned potentials made this structure. NEP89 quenched the two films, and PET-MAD relaxed them, and then, with every mass set to 25 u, melted the middle of the stack at 5000 K, held it at 3200 K for 4.5 ps, cooled it to 1400 K in 9 ps and then to 100 K, and relaxed it. r²SCAN at 500 eV (PAW, Γ point, dipole correction) then relaxed it for up to 12 steps, towards 0.12 eV/Å. Atoms tagged 0 stayed where the potentials put them, and those tagged 2 moved as one body. The undoped stacks' and crystalline oxides' values were calculated beforehand in the DFT code, with the same PAW files. A threshold shift is the vacuum step of a blank, which is the same stack with a layer of HfO₂, less this stack's.", "check_against_measurements": "This method missed its check: for six elements, differences between mean shifts were 0.32 V off, where 0.25 was allowed and predicting no change gives 0.44. That supports a large change's direction, and not its size. The other quantities are unchecked. No measured shift was compared for Lu. No measured shift was compared for Nb.", "limits": "There is no silicon channel, gate metal or fixed charge, and the layer was put at the interface by hand. The potentials have no explicit long-range electrostatics. PET-MAD's energies favour large dipoles more than r²SCAN's do, so it probably exaggerates differences between layers. The slab's free faces can set its gap. The melt's height is fixed by an assumed volume for each oxide, which the added thickness mostly repeats.", "note": "This is one small glass. Its step scatters from glass to glass by 0.6 to 1.2 V, depending on the layer, so only the mean of many is a prediction. A state's shares are as the DFT code divides it among the atoms, and another division would give other shares.", "zero_of_the_shifts": "The blank only adds HfO₂ to HfO₂, which should shift nothing, yet its vacuum step lies 0.26 ± 0.05 V from that of the stack with no layer, for an unknown cause. So the zero of these shifts is unsure by about that much, and those from the blank were mostly more negative than the measured ones.", "threshold_shift_of_all_cells_V": {"mean": 0.104, "standard_error": 0.074, "cells": 128, "mean_from_the_stack_with_no_layer": 0.369}, "r2SCAN": {"vacuum_step_hafnia_less_silica_eV": -2.207, "slab_gap_eV": 3.038, "highest_filled_state_shares": {"O": 0.86, "Si": 0.02, "Hf": 0.01, "Nb": 0.0, "Lu": 0.11}, "lowest_empty_state_shares": {"O": 0.33, "Si": 0.0, "Hf": 0.08, "Nb": 0.59, "Lu": 0.0}, "threshold_shift_V": 0.378, "largest_force_left_eV_per_angstrom": 0.091, "dopants": {"Lu": {"effective_coordination_number": 5.36, "oxygen_bond_angstrom": 2.202, "share_of_its_oxygens_on_Si": 0.56, "share_of_its_oxygens_on_Hf": 0.56}, "Nb": {"effective_coordination_number": 5.01, "oxygen_bond_angstrom": 1.946, "share_of_its_oxygens_on_Si": 0.14, "share_of_its_oxygens_on_Hf": 0.86}}, "Si_O_Si_bridges": 41, "oxygens_on_one_Si": 14, "O_O_bonds": 0}, "structure_from_the_learned_potentials": {"cell_angstrom": [10.5, 10.5, 29.0], "elements": "O O Si O O Si O O O O Si Si O Si O O Si Si Si O Si O O O Si Si O O O O Si Si O O O O Si O O O O O Si O Si Si O Si O O O O Si O O O O O O O O Si O Si Si Si O O Si O O O O O Hf O O O O O O Hf Hf Hf Hf O Hf Hf O O O O O O O Hf O Hf O O O O O O Hf O Hf Hf O O Hf O Hf O O O O O Hf Hf Hf O O Hf O O O Hf O O O Hf Hf O O Hf O O O O Hf Hf O O Nb Nb O O Nb O O Lu O O O O O Lu Nb Lu O O O Lu O O O O", "tags": "100111001101111001110010100101000110100000010100001100010110011111110101211221212111122111112222212112211222112221221111111122221112212212112222111111111111111111111111", "positions_angstrom": [[9.682, 6.362, 16.549], [4.109, 6.675, 7.26], [1.584, 4.051, 7.784], [8.669, 8.531, 11.997], [6.561, 3.808, 10.611], [3.259, 2.469, 13.335], [2.352, 7.379, 5.507], [8.678, 5.124, 7.401], [3.335, 2.218, 9.787], [8.855, 3.326, 9.473], [1.629, 8.667, 6.228], [9.458, 5.103, 15.438], [9.466, 0.431, 11.512], [1.5, 8.964, 9.407], [4.391, 1.579, 12.567], [1.655, 8.47, 7.854], [7.398, 9.168, 8.317], [2.657, 8.196, 12.067], [9.047, 1.452, 12.686], [5.866, 6.4, 11.018], [3.836, 0.393, 6.085], [2.869, 3.189, 7.316], [6.521, 0.846, 18.313], [0.127, 3.354, 7.619], [5.348, 6.511, 12.551], [7.943, 5.652, 6.037], [7.91, 9.407, 5.217], [10.469, 8.998, 9.968], [6.96, 10.434, 7.396], [2.368, 8.047, 10.446], [5.672, 6.67, 7.68], [6.789, 10.482, 5.776], [5.194, 10.15, 5.535], [2.056, 10.487, 9.384], [2.453, 8.873, 15.521], [5.534, 3.272, 6.442], [9.165, 9.494, 10.79], [0.074, 8.82, 5.74], [6.182, 8.06, 8.376], [6.534, 6.389, 6.349], [7.602, 4.289, 5.164], [2.514, 9.981, 5.833], [3.943, 3.288, 6.086], [3.124, 9.74, 12.304], [9.007, 8.393, 5.942], [4.472, 0.074, 11.898], [3.984, 0.674, 7.691], [2.973, 6.073, 6.254], [8.116, 2.613, 7.067], [3.692, 1.853, 5.331], [2.442, 1.401, 14.274], [1.735, 4.184, 9.446], [9.042, 3.619, 7.915], [3.614, 4.779, 5.432], [7.008, 1.477, 5.131], [1.345, 7.858, 12.918], [8.846, 6.849, 5.39], [2.481, 3.258, 12.073], [8.674, 5.281, 11.247], [8.65, 8.45, 7.541], [5.913, 5.393, 8.648], [3.488, 0.732, 9.234], [8.512, 2.804, 12.052], [8.175, 3.84, 10.841], [2.849, 3.575, 10.482], [5.596, 5.026, 10.187], [10.436, 3.955, 15.981], [4.063, 4.64, 10.458], [7.038, 2.917, 5.901], [7.92, 9.651, 9.753], [1.665, 5.462, 7.005], [4.556, 0.077, 10.258], [0.402, 6.002, 23.862], [8.876, 2.512, 20.157], [2.673, 4.177, 19.677], [8.043, 7.743, 21.854], [5.322, 0.748, 22.049], [8.879, 7.936, 14.626], [8.087, 2.492, 23.808], [3.83, 7.825, 18.089], [0.397, 2.502, 23.868], [5.329, 9.578, 18.34], [2.657, 7.646, 19.79], [8.163, 7.919, 16.502], [7.813, 4.415, 19.814], [0.395, 9.505, 23.869], [6.795, 4.243, 23.435], [7.684, 7.775, 19.759], [6.674, 8.003, 17.862], [3.736, 3.558, 14.516], [6.537, 7.218, 13.415], [6.74, 6.06, 19.83], [8.043, 4.241, 21.85], [8.087, 9.488, 23.814], [5.322, 4.248, 22.045], [1.545, 7.753, 23.44], [0.072, 0.75, 22.052], [2.64, 0.742, 19.662], [2.793, 7.759, 21.853], [1.774, 10.391, 17.935], [2.292, 6.301, 15.792], [8.043, 0.74, 21.856], [5.322, 7.751, 22.047], [1.35, 2.388, 19.489], [1.948, 0.362, 15.896], [0.07, 7.753, 22.053], [4.207, 2.499, 22.335], [6.793, 7.744, 23.438], [3.781, 5.941, 20.171], [5.02, 6.151, 15.82], [1.543, 0.753, 23.443], [8.092, 5.987, 23.808], [9.458, 2.497, 22.337], [9.186, 9.506, 20.244], [5.646, 2.496, 23.862], [2.838, 9.504, 23.813], [5.771, 2.958, 16.353], [9.648, 0.713, 18.412], [5.746, 4.543, 15.013], [0.164, 9.464, 18.728], [10.383, 2.726, 17.924], [0.08, 10.1, 15.768], [3.986, 9.487, 20.032], [8.032, 0.687, 19.709], [2.794, 4.251, 21.849], [2.843, 6.003, 23.804], [2.84, 2.506, 23.811], [9.46, 5.997, 22.336], [9.181, 8.0, 18.251], [3.671, 3.776, 17.862], [1.306, 5.944, 20.077], [9.456, 9.5, 22.34], [6.792, 0.743, 23.44], [6.651, 9.486, 19.945], [5.65, 5.997, 23.859], [4.21, 6.0, 22.331], [9.215, 4.453, 18.346], [0.072, 4.248, 22.051], [1.223, 4.568, 18.1], [1.436, 9.475, 20.222], [1.548, 4.25, 23.438], [4.206, 9.5, 22.338], [5.645, 9.496, 23.866], [2.793, 0.757, 21.856], [0.031, 6.038, 18.662], [5.159, 2.479, 18.018], [10.101, 1.626, 13.918], [9.27, 6.162, 20.162], [9.08, 0.783, 15.398], [3.892, 7.222, 12.606], [4.05, 0.832, 18.017], [2.192, 4.131, 16.067], [6.322, 3.307, 19.192], [3.882, 2.47, 20.152], [1.141, 7.628, 18.269], [7.907, 0.787, 13.714], [1.396, 2.134, 16.716], [8.614, 6.55, 12.823], [3.805, 7.635, 16.232], [0.732, 7.548, 14.841], [4.995, 9.09, 16.208], [10.147, 5.692, 14.087], [8.807, 2.119, 16.546], [7.232, 9.236, 13.603], [7.825, 4.967, 15.174], [7.853, 9.846, 15.93], [5.427, 4.991, 13.139], [5.749, 9.824, 12.425]]}, "structure_after_r2SCAN": {"cell_angstrom": [10.5, 10.5, 29.0], "elements": "O O Si O O Si O O O O Si Si O Si O O Si Si Si O Si O O O Si Si O O O O Si Si O O O O Si O O O O O Si O Si Si O Si O O O O Si O O O O O O O O Si O Si Si Si O O Si O O O O O Hf O O O O O O Hf Hf Hf Hf O Hf Hf O O O O O O O Hf O Hf O O O O O O Hf O Hf Hf O O Hf O Hf O O O O O Hf Hf Hf O O Hf O O O Hf O O O Hf Hf O O Hf O O O O Hf Hf O O Nb Nb O O Nb O O Lu O O O O O Lu Nb Lu O O O Lu O O O O", "tags": "100111001101111001110010100101000110100000010100001100010110011111110101211221212111122111112222212112211222112221221111111122221112212212112222111111111111111111111111", "positions_angstrom": [[9.815, 6.41, 16.325], [4.109, 6.675, 7.26], [1.584, 4.051, 7.784], [8.752, 8.822, 11.962], [6.582, 3.911, 10.686], [3.323, 2.565, 13.226], [2.352, 7.379, 5.507], [8.678, 5.124, 7.401], [3.356, 2.262, 9.765], [8.836, 3.337, 9.475], [1.629, 8.667, 6.228], [9.529, 5.167, 15.206], [9.508, 0.693, 11.293], [1.528, 9.02, 9.376], [4.444, 1.664, 12.473], [1.655, 8.47, 7.854], [7.398, 9.168, 8.317], [2.685, 8.29, 12.018], [9.137, 1.595, 12.578], [5.819, 6.536, 10.902], [3.836, 0.393, 6.085], [2.869, 3.189, 7.316], [6.475, 0.915, 18.058], [0.127, 3.354, 7.619], [5.421, 6.673, 12.455], [7.943, 5.652, 6.037], [7.91, 9.407, 5.217], [10.496, 9.094, 9.927], [6.96, 10.434, 7.396], [2.414, 8.11, 10.405], [5.672, 6.67, 7.68], [6.789, 10.482, 5.776], [5.194, 10.15, 5.535], [2.064, 10.545, 9.366], [2.523, 8.95, 15.315], [5.534, 3.272, 6.442], [9.213, 9.704, 10.692], [0.074, 8.82, 5.74], [6.182, 8.06, 8.376], [6.534, 6.389, 6.349], [7.602, 4.289, 5.164], [2.514, 9.981, 5.833], [3.943, 3.288, 6.086], [3.088, 9.855, 12.259], [9.007, 8.393, 5.942], [4.466, 0.142, 11.848], [3.984, 0.674, 7.691], [2.973, 6.073, 6.254], [8.116, 2.613, 7.067], [3.692, 1.853, 5.331], [2.512, 1.544, 14.2], [1.731, 4.22, 9.432], [9.042, 3.619, 7.915], [3.614, 4.779, 5.432], [7.008, 1.477, 5.131], [1.35, 7.91, 12.816], [8.846, 6.849, 5.39], [2.47, 3.314, 12.021], [8.687, 5.444, 11.07], [8.65, 8.45, 7.541], [5.913, 5.393, 8.648], [3.502, 0.773, 9.218], [8.63, 3.029, 12.095], [8.204, 3.961, 10.815], [2.858, 3.622, 10.441], [5.595, 5.086, 10.188], [10.46, 3.982, 15.728], [4.069, 4.681, 10.452], [7.038, 2.917, 5.901], [7.924, 9.733, 9.715], [1.665, 5.462, 7.005], [4.581, 0.113, 10.222], [0.355, 6.07, 23.578], [8.873, 2.578, 19.865], [2.647, 4.247, 19.395], [7.995, 7.811, 21.569], [5.275, 0.816, 21.764], [8.995, 8.026, 14.474], [8.039, 2.559, 23.523], [3.834, 7.929, 17.824], [0.35, 2.57, 23.583], [5.324, 9.645, 18.057], [2.634, 7.73, 19.496], [8.138, 7.829, 16.243], [7.778, 4.475, 19.529], [0.348, 9.572, 23.584], [6.747, 4.31, 23.151], [7.644, 7.834, 19.482], [6.654, 8.056, 17.621], [3.836, 3.669, 14.363], [6.693, 7.314, 13.252], [6.715, 6.112, 19.551], [7.995, 4.308, 21.565], [8.039, 9.556, 23.529], [5.274, 4.315, 21.761], [1.497, 7.821, 23.155], [0.024, 0.818, 21.767], [2.61, 0.807, 19.403], [2.745, 7.827, 21.568], [1.762, 10.436, 17.75], [2.378, 6.36, 15.602], [7.995, 0.807, 21.571], [5.274, 7.819, 21.763], [1.333, 2.464, 19.271], [2.038, 0.424, 15.765], [0.022, 7.82, 21.768], [4.159, 2.566, 22.05], [6.746, 7.811, 23.154], [3.753, 6.016, 19.89], [5.136, 6.226, 15.664], [1.495, 0.82, 23.158], [8.044, 6.055, 23.524], [9.41, 2.565, 22.052], [9.14, 9.562, 19.962], [5.598, 2.564, 23.578], [2.79, 9.572, 23.528], [5.807, 3.019, 16.143], [9.619, 0.76, 18.145], [5.822, 4.634, 14.834], [0.124, 9.505, 18.467], [10.355, 2.796, 17.692], [0.171, 10.104, 15.64], [3.957, 9.585, 19.761], [8.001, 0.753, 19.424], [2.746, 4.318, 21.565], [2.796, 6.07, 23.519], [2.793, 2.574, 23.526], [9.412, 6.064, 22.052], [9.151, 8.0, 17.992], [3.648, 3.845, 17.591], [1.285, 6.032, 19.812], [9.408, 9.567, 22.055], [6.744, 0.81, 23.155], [6.62, 9.556, 19.674], [5.602, 6.064, 23.575], [4.162, 6.067, 22.046], [9.181, 4.543, 18.064], [0.024, 4.315, 21.767], [1.195, 4.624, 17.854], [1.379, 9.519, 19.979], [1.5, 4.318, 23.153], [4.158, 9.568, 22.053], [5.597, 9.564, 23.581], [2.745, 0.824, 21.571], [-0.0, 6.101, 18.404], [5.131, 2.533, 17.765], [10.216, 1.597, 13.799], [9.245, 6.224, 19.904], [9.153, 0.778, 15.263], [3.964, 7.392, 12.613], [3.999, 0.892, 17.654], [2.199, 4.163, 15.822], [6.301, 3.337, 18.962], [3.875, 2.52, 19.858], [1.126, 7.698, 17.992], [7.982, 0.896, 13.566], [1.381, 2.178, 16.555], [8.828, 6.782, 12.582], [3.874, 7.695, 15.97], [0.775, 7.673, 14.767], [5.07, 9.152, 15.924], [10.223, 5.764, 13.874], [8.807, 2.181, 16.312], [7.254, 9.369, 13.538], [7.878, 5.127, 15.09], [7.895, 9.845, 15.769], [5.454, 5.143, 13.009], [5.7, 9.858, 12.42]]}, "run_times": ["melt and quench of 2 cells with the learned potential PET-MAD, 64 runs (168 atoms): 2,389 to 7,216 s each on 4 vCPUs (AMD EPYC, Intel Xeon).", "r²SCAN relaxation, 128 runs (168 atoms): 129 to 948 s each on 16 vCPUs (AMD EPYC, Intel Xeon).", "HSE06 single point, 4 runs (168 atoms): 418 to 875 s each on 16 vCPUs (AMD EPYC, Intel Xeon)."]}